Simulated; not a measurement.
{"formula": "NdCl3·6H2O", "space_group": "P2/c", "property": "orbital make-up of the electronic states", "method": {"name": "r²SCAN+rVV10, with Löwdin's projections of the states", "program": "our DFT code", "known_error": "In our tests on 61 crystals, our DFT code and VASP agreed within 0.05 eV on a centre and 1 point on a share nine times in ten, but another choice of orbitals often changes a share by 10 to 60% of itself, and typically moves a centre by 0.1 eV, or by 0.3 for an early metal's d and 0.7 for a metal's p."}, "notes": ["Our DFT code projects the states on free atoms' orbitals, made orthogonal by Löwdin's method, and our own script averages over energy, so counts and shares are approximate.", "A shell's centre is the mean energy of the middle 80% of its filled states, over all its element's atoms, and its marks are the means around their 10% and 90% points. Its count includes its share of the bonds, so a formally empty shell has one too.", "What a shell has below the lowest energy that is counted, as in the 2s bands of N, O and F, is left out, so its count can be short.", "Energies are from the valence-band top, and states are counted down to −12 eV. A shell may have gaps between its marks, so its centre is a mean and needn't be a level. Weight in a distant band can pull a mark far out, and the centre too.", "The shares of the highest filled and the lowest empty state are means over any states that are degenerate with them. Those within 0.3 eV can differ, since a flatter band nearby can outweigh that state.", "The rest of the states lies in shells that aren't named, such as most elements' outer s, or in no orbital, as between the atoms. At the lowest empty state it is so large that the named shells are a poor description. Most metals' empty p shells aren't projected on, so their neighbours' counts and shares take in part of that weight.", "The d shell of Nd is wide enough to take in part of the neighbours' states, so its weight in the filled states can be too high.", "The remaining notes are on the crystal's structure and ground state.", "Nd is calculated as trivalent, with its 4f electrons held in the core, so their moment and levels are left out. Its PAW file is pslibrary's, regenerated with an added f projector that was set by agreement with VASP.", "The gap in r²SCAN+rVV10 is usually too narrow, but the 4f levels that are left out, above all Pr's and Tb's, can really lie inside a wide gap, and make the real one narrower still."], "structure": {"cell": {"a": 7.934, "b": 6.482, "c": 12.067, "beta": 127.47}, "sites": [["Nd", "2e", 0, 0.1491, 0.25], ["O", "4g", 0.0564, 0.4236, 0.1387], ["O", "4g", 0.273, 0.0448, 0.2229], ["O", "4g", 0.338, 0.3076, 0.441], ["H", "4g", 0.0298, 0.4505, 0.8931], ["H", "4g", 0.1992, 0.4697, 0.176], ["H", "4g", 0.2584, 0.0899, 0.1399], ["H", "4g", 0.3342, 0.093, 0.7428], ["H", "4g", 0.3767, 0.3472, 0.5319], ["H", "4g", 0.4704, 0.2589, 0.4608], ["Cl", "2f", 0.5, 0.6175, 0.25], ["Cl", "4g", 0.2065, 0.1734, 0.9489]], "relaxed_in": "r²SCAN+rVV10", "starting_structure": "a measured one from the Crystallography Open Database"}, "values": {"filled_shells": {"Nd 5d": {"electrons_per_atom": 1.1, "centre_eV": -2.69, "lower_mark_eV": -4.9, "upper_mark_eV": -0.6}, "O 2p": {"electrons_per_atom": 5.0, "centre_eV": -3.47, "lower_mark_eV": -6.9, "upper_mark_eV": -0.7}, "H 1s": {"electrons_per_atom": 0.4, "centre_eV": -6.16, "lower_mark_eV": -7.1, "upper_mark_eV": -3.1}, "Cl 3p": {"electrons_per_atom": 5.6, "centre_eV": -0.48, "lower_mark_eV": -1.6, "upper_mark_eV": -0.1}}, "shares_within_0.3_eV_of_the_valence_band_top_percent": {"Cl 3p": 78, "O 2p": 20, "H 1s": 1, "the rest": 1}, "shares_within_0.3_eV_of_the_conduction_band_bottom_percent": {"Nd 5d": 41, "H 1s": 23, "O 2p": 3, "Cl 3p": 2, "the rest": 32}, "shares_of_the_highest_filled_state_percent": {"Cl 3p": 75, "O 2p": 24, "H 1s": 1}, "shares_of_the_lowest_empty_state_percent": {"H 1s": 35, "Nd 5d": 13, "O 2p": 2, "Cl 3p": 1, "the rest": 49}}, "ground_state": {"method": "r²SCAN+rVV10", "program": "our DFT code", "energy_above_hull_meV_per_atom": 0, "magnetic_order_without_4f_moments": "none"}, "run_times": {"this_property": ["Our DFT code, r²SCAN+rVV10 single point with density of states (44 atoms, 48 k-points, 378-point k-mesh for the density of states): 62 s on 16 vCPUs (AMD EPYC)."]}}